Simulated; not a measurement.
{"formula": "Ni2P2O7", "space_group": "C2/m", "property": "band gap and magnetic moments under pressure", "method": {"name": "r²SCAN+U (U = 2.4 eV on Ni), from cells of slightly less and more volume with the shape and atoms relaxed, at 0 K", "program": "dft", "known_error": "In our tests of r²SCAN on nine mostly stiff crystals without moments, the gap's dE/d ln V was on average 1.0 eV from the measured one and its dE/dP 7 meV per GPa, though a soft crystal's error per GPa can be many times that, and those tests say nothing of a magnet's slopes."}, "notes": ["The remaining notes are on the crystal's structure and ground state.", "A real form can lie above another if it is made at high pressure or temperature. DFT can also misrank two forms, as r²SCAN puts rutile above anatase, and hcp Co above bcc.", "In our tests on oxides of divalent Mn or Ni, the gap in r²SCAN with a U was mostly too narrow, by up to 1.8 eV.", "r²SCAN+U can choose the wrong magnetic order, or give one to a crystal that really has none."], "values": {"gap_slope_with_pressure_meV_per_GPa": 24.9, "gap_slope_with_log_volume_eV": -3.68, "least_direct_gap_slope_with_log_volume_eV": -3.88, "log_moment_slope_with_log_volume": 0.02, "hydrostatic_bulk_modulus_GPa": 148}, "structure": {"cell": {"a": 6.434, "b": 8.254, "c": 4.472, "beta": 102.87}, "sites": [["Ni", "4g", 0, 0.3135, 0], ["P", "4i", 0.2206, 0, 0.4079], ["O", "2c", 0, 0, 0.5], ["O", "4i", 0.3796, 0, 0.7171], ["O", "8j", 0.2298, 0.154, 0.2234]], "relaxed_in": "r²SCAN+U (U = 2.4 eV on Ni)", "starting_structure": "a calculated one from the Materials Project"}, "ground_state": {"method": "r²SCAN+U", "program": "dft", "energy_above_hull_meV_per_atom": 10, "band_gap_eV": 4.05, "magnetic_order": "antiferromagnetic"}, "notes_on_the_results": {"notes": ["With 2% less and more volume (steps of 0.02 in ln V), and the shape and atoms relaxed, in the same magnetic order, the pressure changes by +3.10 and −2.81 GPa, which is a bulk modulus of 148 GPa. Each 1% of volume changes a by 0.37%, b by 0.39% and c by 0.30%, and the angles too.", "The r²SCAN+U gap changes by +71 meV when squeezed and by −76 meV when stretched, so dE/d ln V is −3.68 eV and dE/dP is 24.9 meV per GPa.", "The least direct gap changes by +75 meV when squeezed and by −81 meV when stretched, so its dE/d ln V is −3.88 eV and its dE/dP is 26.3 meV per GPa.", "The integral of the spin density's size, which is 0.36 μB per atom, changes by −0.04% when squeezed and by +0.04% when stretched, so d ln m/d ln V is 0.02.", "The remaining notes are on the crystal's structure and ground state.", "The crystal lies 10 meV per atom above another structure of this formula, a measured one (COD 1007247) in space group P2_1/c."]}, "run_times": {"this_property": ["r²SCAN+U relaxation in a fixed cell, 7 runs (22 atoms, 180 k-points, spin-polarised): from 22 s (2 steps) to 42 s (6 steps) on 16 vCPUs (AMD EPYC), summing to 4.0 min.", "r²SCAN+U single point with band energies, 3 runs (22 atoms, 180 k-points, bands at 72 k-points, spin-polarised): 28 s each on 16 vCPUs (AMD EPYC), summing to 84 s.", "Together these used 86 vCPU-minutes."]}}